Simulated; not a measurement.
{"formula": "PtZnAl4", "space_group": "I4_1/amd", "property": "Bader charges", "method": {"name": "r²SCAN, with Bader's analysis of the density", "program": "our DFT code", "known_error": "In our tests on over 100 crystals, our DFT code's and VASP's mean charges of an element differed by 0.01 e in the median, and by about 0.3 e at most, in perchlorates, where our DFT code's match a calculation with all the electrons."}, "notes": ["A Bader charge is not an oxidation state: in a salt it's usually smaller, and in an alloy it also counts how the atoms share the space.", "Our own script averages the atoms' charges, and gives any maximum of the density on a bond between two like atoms of a non-metal or metalloid to those atoms.", "Electrons between the atoms, as in an electride, count as an atom's unless the density has a maximum there.", "The values leave out spin–orbit coupling."], "values": {"mean_charges_e": {"Pt": -4.29, "Zn": -2.47, "Al": 1.69}, "mean_basin_volumes_Å3": {"Pt": 39.2, "Zn": 28.4, "Al": 8.9}}, "structure": {"origin_choice": 2, "cell": {"a": 5.905, "c": 11.812}, "sites": [["Pt", "4a", 0, 0.75, 0.125], ["Zn", "4b", 0, 0.25, 0.375], ["Al", "16f", 0.2453, 0, 0]], "relaxed_in": "r²SCAN", "starting_structure": "a calculated one from the Alexandria database"}, "ground_state": {"method": "r²SCAN", "program": "our DFT code", "energy_above_hull_meV_per_atom": 0, "magnetic_order": "none"}, "notes_on_the_results": {"notes": ["The remaining notes are on the crystal's structure and ground state.", "The crystal's relaxation began in space group Fddd with 12 atoms in the primitive cell, and ended within 0.03 Å of the higher symmetry of space group I4_1/amd."]}, "run_times": {"this_property": ["Our DFT code, r²SCAN single point with Bader charges (12 atoms, 432 k-points): 32 s on 4 vCPUs (AMD EPYC)."]}}